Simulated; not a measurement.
{"film": "Ir", "face": "Ir(100)", "precursor": "Ir(cod)Cp", "co_reactants": ["HCOOH"], "abbreviations": {"cod": "1,5-cyclooctadiene, C8H12", "CpH": "cyclopentadiene, C5H6", "Cp": "cyclopentadienyl, C5H5"}, "about": "A calculated cycle of thermal atomic layer deposition (ALD), in growth on one face of the film itself, so it says nothing of nucleation on another material. Its values are calculated, and use a measurement only where they say so. The precursor and the process may never have been tried, and volatility wasn't calculated. * marks an adsorbed species, (g) a gas and (s) a solid. Formulas show which atoms are joined, and no multiple bonds.", "caveat": "In rev-vdW-DF2's tests of this slab with Cl, CO and an adatom, a finer k-mesh than the energies' moved an energy of adsorption by up to 0.009 eV (0.5%), a wider cell (where the site was the same) by 0.02 eV (0.9%), and more held layers by 0.06 eV (3.3%), where the percentages are of those energies' mean size. This face is as it was cut. A real clean Ir(100) takes on a denser, nearly hexagonal top layer, which many adsorbates undo, and which wasn't calculated.", "series": ["Thermal ALD on Ir(100) with HCOOH, in which the metal's precursor changes", "Thermal ALD on Ir(100) from Ir(cod)Cp, in which the co-reactant changes", "Thermal ALD from Ir(cod)Cp and HCOOH, in which the film or its face changes"], "conditions": "Ir(cod)Cp at 10 Pa for 2 s, then HCOOH at 100 Pa for 10 s, each followed by 5 s in vacuum.", "method": {"slab": "The slab was cut from the crystal at rev-vdW-DF2's lattice (a = 3.859 Å), and is 7.7 Å thick, with its lowest 60% of atoms held. In rev-vdW-DF2 its surface energy is 22% above that of the lowest face that was tried, (111).", "dft": "Plane-wave PAW DFT in our DFT code. Each adsorbed fragment and each step was calculated alone on a slab about 11 to 14 Å wide. Learned potentials proposed poses and paths, and rev-vdW-DF2 gave the structures and the adsorbates' harmonic vibrations. r²SCAN+rVV10, optB88-vdW and RPBE are single points on those. optB88-vdW is close kin to rev-vdW-DF2, so their agreement shows little. RPBE has no dispersion, and can leave a molecule unbound on those structures, which acts as a false barrier to its landing, so its kinetics means little for bulky precursors.", "network": "The steps were listed by rule: the loss of each ligand, the scissions of small fragments, chosen transfers of H and of ligands, and the ways to volatile products. A step outside that list may be faster. A metal complex or silane that any of our cycles doses is taken only in the pose in which it lands, even where a step makes it on the face. Some have a form that is lower by 0.2 to about 2 eV, so such a step can be far too slow. A larger ligand breaks down only by the one or two routes that a rough search with the learned potential PET-MAD found easiest, and takes H in one order. That choice matters: for one Ru precursor, adding other cycles' carbon fragments cut the growth 7 to 600 times, and the precursor's own deposition thousands of times.", "rates": "Harmonic transition-state theory, on the adsorbates' own modes less a saddle's lowest, with those under 50 cm⁻¹ raised to that, and ideal gases with their full entropy. There's no tunnelling, and equivalent paths count once. Diffusion and a molecule's landing in its adsorbed state are assumed to have no barrier. An atom joins or leaves a solid, with no barrier, as a bare adatom. On a flat face a lone one usually lies well above the solid, so the last ligand may leave more easily at a real step or island. A metal atom can also do so with one of the face's O, as at a kink, and in a further run with one halogen. Either can give etching, which may or may not be real. Where DFT's layers of a compound film's own elements, or of Al or Zn, gather into islands, atoms also pass straight between those and the solids, which can speed etching as well as growth, though a step's values are a lone adatom's. Other atoms first have to leave theirs.", "simulation": "Our own mean-field rate equations, with 15 sites a nm² and nothing fitted to measurements, ran from the clean face for up to 100 cycles. Residues can go on building up for thousands, so even a growth that isn't marked as still changing may later fall, or stop. By-products never return, one with a metal, Si or B but no C or H leaves no faster than its vapour pressure in that functional allows (where it isn't also a reactant, and the calculated solids and 100 Pa of O2 can make it up; RPBE's is often many powers of ten above the others', and can give false etching), and the face keeps its structure. In a cycle, residues stay on top and block the face, and a solid that their chemical potentials favour is only noted. The precursor was also run by itself, on the steps that all its cycles on this face share, and once more with its metal's carbides, nitrides, oxides and phosphides free to grow and one atomic layer of the film within reach. Any carbon of its own can also become graphite, with no barrier, in a third such run, and in no other. In those three its own O, and its N except on a nitride, are crowded as its other fragments are. No other solid has a surface of its own, so the model can miss the growth of an oxide that ends a real window. The cycles ended sooner only where they repeated exactly, or were very slow to integrate. Any others are marked as still changing if their deposit varied by over 5% plus 0.005 atoms a nm² in the last 30, unless they swing. A swing's mean can depend on the time steps. Bare foreign adatoms that are under 1e-20 a site name no solid, unless the face also holds islands of them, or bare carbon chains.", "crowding": "A fragment's binding weakens as in DFT's layers of it, or of one with the same two or more atoms other than H, and steeply beyond the densest, which a small cell can make too sharp for a large ligand. Any other, and NH3, is raised by the layer's spreading pressure times its van der Waals footprint, and if it's volatile by at most its binding. Any attraction in DFT's layers is left out, unless single atoms gather into islands. A gas with a calculated vapour pressure counts as volatile above 1e-4 Pa, a sharp switch that can itself start or stop the growth. Only this cycle's own layers lend their curves, so another cycle on this face may crowd the same fragment differently. A molecule that may lie on top of the layer takes almost no room, so one that evaporates slowly can pile up past a layer. A metal complex's saddle is raised as its reactants are, and any other by the mean of its two sides. There are no hydrogen bonds between unlike species, so NH3 and H2O are hindered too much. In 5678 of our rev-vdW-DF2 calculations of a fragment or a saddle in a layer of another, made after this rule was chosen, the mean rise was 0.52 eV, and 0.80 eV by this rule, whose mean error was 0.50 eV (77% of the rises' mean size). 40% of those layers were of O, CO, Cl or F, and 75% on pure metals. A full layer can jam, since a step's products need their whole size in it, which can give a false lack of growth. Growth can be very sensitive to those sizes: making one residue 7% smaller cut one cycle's a hundredfold, and giving fragments that differ only in H their own sizes, in place of one, moved some onsets by over 200 K, in several functionals alike. The model also assumes that H crowds only H, that bare metal atoms crowd only each other, that a co-reactant's own O, N, halogen, Si, B, Al or Zn species crowd only each other (but for O beside a halide or oxide precursor), and that all the rest crowd each other. In DFT's layers those groups do crowd each other. The assumption stands in for a real layer's defects and for reactions on top of it, so the groups' amounts can add up to more than a real face holds. One further run has a single group. Where a layer was calculated in two cells, and its lone fragment binds more strongly in the wider one than in the narrower, that gain is left out, as is any smaller repulsion."}, "checks_against_measurements": ["This model missed our pass mark against published processes (70% of each outcome right, and temperatures within 50 K, better than guessing their median and 75% in order). So did an earlier version, whose cases guided its changes. It ran at its own doses, on flat faces, and is fitted to no case, but wasn't built blind to any. Growth counted, self-limited or not, at any temperature that the paper tried, unless one foreign solid stayed favoured. The figures are rev-vdW-DF2's. Its new cases are too few for a pass. Of 6 processes that grew the metal, it grew it in 3, but all of those are just old cases with one more dose. In 6 that grew an oxide or a nitride, it grew no metal, but nothing else either. For 7 precursors, its temperatures of decomposition were a mean 219 K from the published ones (42% of the absolute temperature; +162 K with its sign), or 120 K (23%; +40 K) if their carbon can become graphite, against 85 K for guessing their median. Many of the published ones are only upper bounds, and one is disputed. On the old cases, which are no test of the changes, it grew the metal in 19 of the 24 that did (RPBE in 4, and rev-vdW-DF2 in 2 if every adsorbate crowds every other), and wrongly in 3 of the 11 that didn't. It was off by 78 K (16%; +58 K) in 18 lowest reported temperatures of growth, against 47 K for guessing, and by 267 K (50%; +255 K) in 8 of decomposition, or 126 K (24%; +37 K) with graphite, against 86 K. Temperatures outside 50 to 650 °C count as those ends, and without graphite 9 of the 15 precursors didn't decompose below 650 °C. Most of the processes that grew the metal burn the ligands of Ru, Rh or Ir, and none confirms the model's growth from a chloride, or of a silicide or an aluminide.", "The model also missed our pass mark on published processes for Co, Cu, Ni, Pt, W and four nitrides, with no silicide or aluminide among them. They were listed beforehand, but the model was then changed after runs on closely related cycles, and a few weren't calculated. In rev-vdW-DF2 it grew the metal in 13 of 15 that did (7 if every adsorbate crowds every other, and 4 in RPBE), though two of those were only a Cu precursor's own decomposition. The count stayed at 13 until more of nitrogen's steps were added, which made it 14, but that came after these results had been seen, so the gain is no test. It grew the metal in just 2 of 12 more that had been set aside as poorer tests. It grew a conducting nitride in 2 of 10 that did, and only from 450 °C. Of 28 that gave an oxide, another nitride or nothing, it wrongly grew the conductor in 11 (4 with that crowding), and nothing in 14. With O₂ or O₃ as the only co-reactant, all 12 processes of Co, Cu, Ni and W really gave oxides, but it gave the metal in 7. It was off by a mean 122 K (23% of the absolute temperature; +89 K with its sign) in 11 lowest reported temperatures of growth, most of all on the nitrides, against 79 K for guessing their median. In 11 temperatures of decomposition, many only bounds and none on Cu or Ni, it was off by 264 K (51%; +264 K), or 135 K (26%; +84 K) with graphite, against 66 K. Those figures count as 650 °C the 2 that didn't grow below that, and the 7 that didn't decompose (1 with graphite).", "Against the tabulated enthalpies of 26 whole reactions of 12 precursors (halides, carbonyls and RuO₄), for each molecule of precursor, the mean absolute error was 1.57 eV (47% of the mean size) in rev-vdW-DF2, 1.59 (47%) in r²SCAN+rVV10, 1.94 (57%) in optB88-vdW and 1.76 (52%) in RPBE. Every one was too far uphill in every method, so the methods' spread doesn't show this error. VASP repeated three of them in all but RPBE, and was a further 0.05 to 0.36 eV uphill (2% to 13% of the error). In rev-vdW-DF2, 93 differences between them of over 0.3 eV (5.1 on average) were 15% off, and 95% had the right sign. So rev-vdW-DF2 missed our pass mark (0.5 eV and 15%). For 3 that burn two precursors' ligands, the mean absolute error was 5.53 eV (8.9% of the mean size) in rev-vdW-DF2, 4.46 (7.1%) in r²SCAN+rVV10, 5.67 (9.1%) in optB88-vdW and 4.88 (7.8%) in RPBE. So rev-vdW-DF2 missed our pass mark (the same).", "Against 15 barriers of small molecules on Ru, Rh, Ir and NiAl, derived from measurements (three are those of functionals that match molecular beams, one of them RPBE), the mean absolute error was 0.41 eV (46% of the mean size) in rev-vdW-DF2, 0.50 (55%) in r²SCAN+rVV10, 0.35 (39%) in optB88-vdW and 0.16 (18%) in RPBE. On average rev-vdW-DF2 put the 7 from the gas 0.56 eV (77%) too low, the 5 splittings on the surface 0.29 eV (31%) too low and the 3 recombinations 0.28 eV (22%) too high. In rev-vdW-DF2, 29 differences between them of over 0.2 eV (0.87 on average) were 58% off, and 86% had the right sign. So rev-vdW-DF2 missed our pass mark (0.2 eV and 25%, with differences under 50% off and 85% right in sign). RPBE met it. Trends between faces are barely tested. No measured case had a halogen, a precursor or a large ligand, or was on Mo or a silicide.", "Against 9 binding energies of H, O and small molecules on Ru, Rh and Ir, derived from measurements, the mean absolute error was 0.33 eV (29% of the mean size) in rev-vdW-DF2, 0.49 (43%) in r²SCAN+rVV10, 0.33 (29%) in optB88-vdW and 0.29 (25%) in RPBE. In rev-vdW-DF2, all of them were too strong. RPBE's error is mostly that of NH₃ and two alkanes, which it binds too weakly or not at all. In rev-vdW-DF2, 7 differences between them of over 0.2 eV (0.61 on average) were 25% off, and 100% had the right sign. So rev-vdW-DF2 missed our pass mark (0.2 eV and 25%, with differences under 50% off and 85% right in sign). Trends between faces are barely tested. No measured case had a halogen, a precursor or a large ligand, or was on Mo or a compound."], "this_network": {"fragments": 99, "steps": {"with a saddle": 131, "with no saddle on their lowest proposed path": 2, "with an estimated top": 5, "dropped, since a fragment of theirs falls apart by itself": 1, "left out for want of a value": 1}, "layers": 14, "left_out": ["C2H5* → CH3* + CH2*"]}, "how_steps_are_given": "Each functional's list is the reaction energy and the barrier (electronic, in eV), and log10 of the rate constant per second at 200, 300 and 400 °C. All are for the bare face, and count from reactants that lie apart, so crowding changes them. A rate is the constant times each reactant's coverage, and a landing's is for one site at its dose's pressure. The bonds and the prefactor are rev-vdW-DF2's, and the prefactor goes with the electronic barrier at 300 °C. The lists of fastest steps rank only scissions, chosen transfers and desorption, and not additions or most other reverse steps, which may be faster.", "cycle": {"simulation": "rev-vdW-DF2's at 375 °C", "outcome": "self-limited growth, with solid C favoured", "its last cycle's balance for each Ir atom, to two figures, without traces but with side reactions, which an endless supply of gas can make huge": "Ir(cod)Cp(g) + 93000 HCOOH(g) → Ir(s) + 86000 CO2(g) + 7300 CO(g) + 86000 H2(g) + 7200 H2O(g)", "route": "One closed route along that cycle's net flows, for one unit of Ir. Others run beside it, so its net reaction needn't be the balance.", "net": {"reaction": "Ir(cod)Cp(g) + 13 HCOOH(g) → Ir(s) + 26 CO(g) + 43/2 H2(g)", "electronic energy, and free energy at 200, 300 and 400 °C with each gas at 1 bar, in eV": {"rev-vdW-DF2": [31.63, 3.59, -1.09, -5.8], "r²SCAN+rVV10": [34.49, 6.45, 1.77, -2.93], "optB88-vdW": [29.32, 1.28, -3.39, -8.1], "RPBE": [26.73, -1.31, -5.99, -10.7]}, "agreement": "The functionals disagree on the sign at 300 °C, where they differ by up to 7.76 eV, or 254% of its mean size.", "by_other_methods": {"about": "Enthalpy at 298 K, partly from measurement. The gases and the solid's free atoms are in each method, in Gaussians, with rev-vdW-DF2's vibrations. The atoms condense by their elements' measured enthalpies of sublimation (CRC Handbook, 2000), and a compound forms from its elements in rev-vdW-DF2. It has no spin–orbit coupling, whose lowering of a heavy atom would put deposition further downhill. No rate or simulation uses it. Against the tabulated enthalpies of 12 reductions of gaseous halides and oxides by H₂, the mean absolute error was 0.46 eV (20% of the mean size) in ωB97M-V, 0.55 (23%) in ωB97M(2) and 0.35 (15%) in CCSD(T). So ωB97M-V missed our pass mark (0.5 eV and 15%). On the 26 reactions by which the slabs' methods were checked, the mean absolute error was 0.72 eV (21% of the mean size) in ωB97M-V, 0.85 (25%) in ωB97M(2) and 0.32 (9.4%) in CCSD(T). On the 3 that burn ligands, the mean absolute error was 1.68 eV (2.7% of the mean size) in ωB97M-V, 1.68 (2.7%) in ωB97M(2) and 0.32 (2.1%) in CCSD(T) (on the 1 that gave a value). No scored case had Rh or Ir.", "enthalpy_at_25_°C_eV": {"CCSD(T)": 18.53, "ωB97M-V": 20.3, "ωB97M(2)": 20.17}}}, "doses": [{"dose": "Ir(cod)Cp", "sum": "Ir(cod)Cp(g) → Ir(s) + CCHCHCCCHCHC* + CHCCHC* + 11/2 H2(g) + C*", "steps": [{"step": "Ir(cod)Cp(g) → Ir(cod)(Cp)*", "rev-vdW-DF2": [-1.78, 0.0, 3.6, 3.6, 3.5], "r²SCAN+rVV10": [-2.21, 0.0, 3.6, 3.6, 3.5], "optB88-vdW": [-1.71, 0.0, 3.6, 3.6, 3.5], "RPBE": [-0.07, 0.0, -0.5, -0.5, -0.5]}, {"step": "Ir(cod)(Cp)* → Ir(cod)* + (Cp)*", "note": "Its top is the highest of several saddles.", "rev-vdW-DF2": [-3.95, 0.22, 10.1, 10.4, 10.7], "r²SCAN+rVV10": [-4.2, 0.21, 10.1, 10.5, 10.7], "optB88-vdW": [-3.96, 0.22, 10.1, 10.5, 10.7], "RPBE": [-3.29, 0.19, 10.4, 10.7, 10.9], "bonds_at_the_saddle": "Ir–C 2.33 Å", "log10_prefactor": 12.4}, {"step": "Ir(cod)* → Ir(cyclo[CCH2CH2CHCHCH2CH2CH])* + H*", "rev-vdW-DF2": [-0.24, 0.55, 8.3, 9.1, 9.6], "r²SCAN+rVV10": [-0.46, 0.46, 9.3, 9.9, 10.3], "optB88-vdW": [-0.04, 0.7, 6.7, 7.7, 8.4], "RPBE": [0.33, 0.92, 4.4, 5.8, 6.8], "bonds_at_the_saddle": "C–H 1.43 Å", "log10_prefactor": 13.9}, {"step": "Ir(cyclo[CCH2CH2CHCHCH2CH2CH])* → Ir* + cyclo[CCH2CH2CHCHCH2CH2CH]*", "note": "In DFT further bonds parted beyond its top.", "rev-vdW-DF2": [0.47, 2.0, 3.9, 5.3], "r²SCAN+rVV10": [0.46, 1.11, 2.6, 4.5, 5.7], "optB88-vdW": [0.44, 1.26, 1.0, 3.1, 4.6], "RPBE": [0.76, 1.67, -3.3, -0.5, 1.6], "bonds_at_the_saddle": "Ir–C 2.31 Å", "log10_prefactor": 14.2}, {"step": "cyclo[CCH2CH2CHCHCH2CH2CH]* → cyclo[CCCH2CH2CHCHCH2CH2]* + H*", "rev-vdW-DF2": [-0.8, 0.12, 12.7, 12.8, 12.8], "r²SCAN+rVV10": [-0.87, 0.08, 13.0, 13.0, 13.1], "optB88-vdW": [-0.7, 0.16, 12.2, 12.4, 12.5], "RPBE": [-0.66, 0.16, 12.2, 12.3, 12.5], "bonds_at_the_saddle": "C–H 1.45 Å", "log10_prefactor": 13.8}, {"step": "cyclo[CCCH2CH2CHCHCH2CH2]* → cyclo[CCCH2CH2CCHCH2CH2]* + H*", "rev-vdW-DF2": [-0.44, 0.19, 11.9, 12.1, 12.3], "r²SCAN+rVV10": [-0.63, 0.16, 12.3, 12.4, 12.5], "optB88-vdW": [-0.42, 0.26, 11.2, 11.6, 11.8], "RPBE": [-0.45, 0.26, 11.2, 11.5, 11.8], "bonds_at_the_saddle": "C–H 1.53 Å", "log10_prefactor": 13.8}, {"step": "cyclo[CCCH2CH2CCHCH2CH2]* → cyclo[CCCH2CH2CCCH2CH2]* + H*", "rev-vdW-DF2": [-0.57, 0.11, 12.9, 12.9, 12.9], "r²SCAN+rVV10": [-0.53, 0.2, 11.9, 12.1, 12.2], "optB88-vdW": [-0.5, 0.18, 12.1, 12.2, 12.4], "RPBE": [-0.44, 0.22, 11.7, 11.9, 12.1], "bonds_at_the_saddle": "C–H 1.46 Å", "log10_prefactor": 13.9}, {"step": "cyclo[CCCH2CH2CCCH2CH2]* → cyclo[CCCH2CH2CCCH2CH]* + H*", "rev-vdW-DF2": [-0.18, 0.83, 6.0, 7.3, 8.2], "r²SCAN+rVV10": [-0.3, 0.66, 7.8, 8.8, 9.4], "optB88-vdW": [-0.1, 0.91, 5.2, 6.6, 7.6], "RPBE": [-0.09, 0.88, 5.4, 6.8, 7.8], "bonds_at_the_saddle": "C–H 1.55 Å", "log10_prefactor": 14.6}, {"step": "cyclo[CCCH2CH2CCCH2CH]* → cyclo[CCCH2CH2CCCHCH]* + H*", "rev-vdW-DF2": [-0.14, 1.13, 3.8, 5.6, 6.9], "r²SCAN+rVV10": [-0.26, 1.06, 4.6, 6.3, 7.5], "optB88-vdW": [-0.09, 3.3, 5.2, 6.6], "RPBE": [-0.09, 1.17, 3.4, 5.3, 6.6], "bonds_at_the_saddle": "C–H 1.55 Å", "log10_prefactor": 15.6}, {"step": "cyclo[CCCH2CH2CCCHCH]* → cyclo[CCCH2CHCCCHCH]* + H*", "rev-vdW-DF2": [-0.08, 0.92, 4.6, 6.1, 7.1], "r²SCAN+rVV10": [-0.2, 0.89, 4.9, 6.3, 7.3], "optB88-vdW": [0.0, 1.01, 3.6, 5.3, 6.4], "RPBE": [0.04, 1.05, 3.3, 5.0, 6.2], "bonds_at_the_saddle": "C–H 1.35 Å", "log10_prefactor": 14.2}, {"step": "cyclo[CCCH2CHCCCHCH]* → CCH2CHCCCHCHC*", "rev-vdW-DF2": [-0.76, 1.25, 1.0, 3.2, 4.8], "r²SCAN+rVV10": [-0.9, 1.35, -0.1, 2.3, 4.0], "optB88-vdW": [-0.79, 1.19, 1.7, 3.8, 5.3], "RPBE": [-0.77, 1.22, 1.3, 3.5, 5.1], "bonds_at_the_saddle": "C–C 2.02 Å", "log10_prefactor": 14.2}, {"step": "CCH2CHCCCHCHC* → CCHCHCCCHCHC* + H*", "rev-vdW-DF2": [-0.18, 0.79, 6.2, 7.4, 8.3], "r²SCAN+rVV10": [-0.28, 0.78, 6.3, 7.5, 8.4], "optB88-vdW": [-0.1, 0.87, 5.3, 6.7, 7.7], "RPBE": [-0.06, 0.89, 5.1, 6.5, 7.5], "bonds_at_the_saddle": "C–H 1.47 Å", "log10_prefactor": 14.4}, {"step": "(Cp)* → CHCHCHCHCH*", "rev-vdW-DF2": [0.34, 0.94, 3.0, 4.7, 5.9], "r²SCAN+rVV10": [0.29, 0.91, 3.4, 5.0, 6.2], "optB88-vdW": [0.36, 0.99, 2.5, 4.3, 5.6], "RPBE": [0.38, 0.98, 2.6, 4.4, 5.6], "bonds_at_the_saddle": "C–C 1.98 Å", "log10_prefactor": 13.0}, {"step": "CHCHCHCHCH* → CHCHCCHCH* + H*", "note": "Its lowest proposed path had no saddle. Any further barrier is the height of a pose on that path over the lowest one.", "rev-vdW-DF2": [-0.85, 0.0, 13.0, 13.1, 13.1], "r²SCAN+rVV10": [-1.06, 0.0, 13.0, 13.1, 13.1], "optB88-vdW": [-0.8, 0.0, 13.0, 13.1, 13.1], "RPBE": [-0.77, 0.0, 13.0, 13.1, 13.1], "log10_prefactor": 13.1}, {"step": "CHCHCCHCH* → CHCHCCHC* + H*", "rev-vdW-DF2": [0.44, 1.2, 1.8, 3.9, 5.3], "r²SCAN+rVV10": [0.37, 1.21, 1.7, 3.8, 5.2], "optB88-vdW": [0.48, 1.25, 1.3, 3.4, 4.9], "RPBE": [0.5, 1.24, 1.3, 3.4, 4.9], "bonds_at_the_saddle": "C–H 1.46 Å", "log10_prefactor": 14.4}, {"step": "CHCHCCHC* → CHCCHC* + CH*", "rev-vdW-DF2": [-0.4, 1.25, 0.4, 2.7, 4.2], "r²SCAN+rVV10": [-0.44, 1.28, 0.2, 2.5, 4.1], "optB88-vdW": [-0.26, 1.3, -0.1, 2.2, 3.9], "RPBE": [-0.42, 1.24, 0.6, 2.8, 4.4], "bonds_at_the_saddle": "C–C 2.03 Å", "log10_prefactor": 13.7}, {"step": "CH* → C* + H*", "rev-vdW-DF2": [0.09, 1.03, 3.5, 5.2, 6.5], "r²SCAN+rVV10": [0.01, 1.06, 3.3, 5.0, 6.3], "optB88-vdW": [0.13, 1.09, 2.9, 4.8, 6.1], "RPBE": [0.14, 1.08, 3.0, 4.8, 6.1], "bonds_at_the_saddle": "C–H 1.46 Å", "log10_prefactor": 14.3}, {"step": "2 H* → H2*, with no saddle by assumption", "times": "11/2", "note": "Many starts of H2* fell apart as they relaxed on the learned potential PET-MAD, so the simulation lets it split and rejoin with no saddle, beside any path that has one. DFT didn't test that.", "reaction_energy_eV": {"rev-vdW-DF2": 1.24, "r²SCAN+rVV10": 1.51, "optB88-vdW": 1.13, "RPBE": 1.04}}, {"step": "H2* → H2(g)", "times": "11/2", "rev-vdW-DF2": [0.05, 0.05, 11.7, 11.6, 11.6], "r²SCAN+rVV10": [0.07, 0.07, 11.5, 11.5, 11.4], "optB88-vdW": [0.06, 0.06, 11.5, 11.5, 11.5], "RPBE": [-0.03, 0.0, 12.6, 12.3, 12.2], "log10_prefactor": 12.1}, {"step": "Ir* → Ir(s)", "reaction_energy_eV": {"rev-vdW-DF2": -0.85, "r²SCAN+rVV10": -0.91, "optB88-vdW": -0.74, "RPBE": -0.7}}]}, {"dose": "HCOOH", "sum": "CCHCHCCCHCHC* + CHCCHC* + 13 HCOOH(g) + C* → 26 CO(g) + 16 H2(g)", "steps": [{"step": "CCHCHCCCHCHC* → CHCHCCCHCHC* + C*", "rev-vdW-DF2": [-0.45, 1.45, -1.2, 1.4, 3.2], "r²SCAN+rVV10": [-0.53, 1.59, -2.7, 0.2, 2.2], "optB88-vdW": [-0.36, 1.48, -1.5, 1.2, 3.0], "RPBE": [-0.43, 1.39, -0.5, 2.0, 3.7], "bonds_at_the_saddle": "C–C 2.02 Å", "log10_prefactor": 14.2}, {"step": "CHCHCCCHCHC* → CCHCHCC* + C2H2*", "rev-vdW-DF2": [-0.05, 1.35, -0.7, 1.7, 3.4], "r²SCAN+rVV10": [-0.14, 1.39, -1.1, 1.4, 3.2], "optB88-vdW": [-0.06, 1.36, -0.9, 1.6, 3.3], "RPBE": [-0.1, 1.36, -0.9, 1.6, 3.3], "bonds_at_the_saddle": "C–C 2.02 Å", "log10_prefactor": 13.6}, {"step": "CCHCHCC* → CCHCHC* + C*", "rev-vdW-DF2": [-0.43, 1.38, -0.4, 2.0, 3.8], "r²SCAN+rVV10": [-0.5, 1.5, -1.7, 1.0, 2.9], "optB88-vdW": [-0.3, 1.49, -1.6, 1.1, 3.0], "RPBE": [-0.45, 1.35, -0.1, 2.3, 4.0], "bonds_at_the_saddle": "C–C 1.87 Å", "log10_prefactor": 14.2}, {"step": "CCHCHC* → 2 CHC*", "rev-vdW-DF2": [-0.29, 1.3, 0.1, 2.4, 4.0], "r²SCAN+rVV10": [-0.35, 1.35, -0.5, 1.9, 3.6], "optB88-vdW": [-0.3, 1.29, 0.2, 2.5, 4.1], "RPBE": [-0.27, 1.37, -0.6, 1.8, 3.5], "bonds_at_the_saddle": "C–C 2.00 Å", "log10_prefactor": 13.9}, {"step": "CHCCHC* → 2 CHC*", "rev-vdW-DF2": [-0.23, 1.36, -0.3, 2.1, 3.9], "r²SCAN+rVV10": [-0.32, 1.38, -0.5, 1.9, 3.7], "optB88-vdW": [-0.22, 1.4, -0.8, 1.7, 3.5], "RPBE": [-0.25, 1.36, -0.3, 2.1, 3.9], "bonds_at_the_saddle": "C–C 1.84 Å", "log10_prefactor": 14.1}, {"step": "HCOOH(g) → HCOOH*", "times": "13", "rev-vdW-DF2": [-0.85, 0.0, 5.1, 5.0, 5.0], "r²SCAN+rVV10": [-1.06, 0.0, 5.1, 5.0, 5.0], "optB88-vdW": [-0.87, 0.0, 5.1, 5.0, 5.0], "RPBE": [-0.2, 0.0, 3.3, 3.1, 3.0]}, {"step": "HCOOH* → HCOO* + H*", "times": "13", "rev-vdW-DF2": [-0.8, 0.33, 10.6, 11.0, 11.3], "r²SCAN+rVV10": [-0.95, 0.35, 10.3, 10.7, 11.1], "optB88-vdW": [-0.8, 0.3, 10.9, 11.2, 11.5], "RPBE": [-0.62, 0.32, 10.7, 11.0, 11.3], "bonds_at_the_saddle": "O–H 1.85 Å", "log10_prefactor": 13.9}, {"step": "HCOO* → HCO* + O*", "times": "13", "rev-vdW-DF2": [0.08, 0.71, 5.3, 6.5, 7.3], "r²SCAN+rVV10": [0.02, 0.73, 5.0, 6.3, 7.2], "optB88-vdW": [0.15, 0.75, 4.8, 6.1, 7.0], "RPBE": [0.38, 0.95, 2.7, 4.3, 5.5], "bonds_at_the_saddle": "O–C 1.85 Å", "log10_prefactor": 12.7}, {"step": "C2H2* → 2 CH*", "rev-vdW-DF2": [-0.46, 1.28, 0.3, 2.6, 4.2], "r²SCAN+rVV10": [-0.61, 1.28, 0.4, 2.7, 4.3], "optB88-vdW": [-0.34, 1.27, 0.4, 2.7, 4.3], "RPBE": [-0.44, 1.28, 0.3, 2.6, 4.2], "bonds_at_the_saddle": "C–C 2.02 Å", "log10_prefactor": 13.9}, {"step": "CHC* → CH* + C*", "times": "4", "rev-vdW-DF2": [-0.58, 1.35, -0.8, 1.6, 3.3], "r²SCAN+rVV10": [-0.71, 1.35, -0.9, 1.6, 3.3], "optB88-vdW": [-0.47, 1.4, -1.4, 1.1, 2.9], "RPBE": [-0.56, 1.35, -0.8, 1.6, 3.3], "bonds_at_the_saddle": "C–C 1.95 Å", "log10_prefactor": 13.5}, {"step": "CH* + O* → HCO*", "times": "6", "rev-vdW-DF2": [0.26, 0.91, 2.9, 4.6, 5.8], "r²SCAN+rVV10": [0.32, 1.0, 1.9, 3.8, 5.1], "optB88-vdW": [0.23, 0.84, 3.7, 5.2, 6.3], "RPBE": [0.28, 0.93, 2.7, 4.4, 5.7], "bonds_at_the_saddle": "C–O 1.99 Å", "log10_prefactor": 12.6}, {"step": "HCO* → CO* + H*", "times": "19", "rev-vdW-DF2": [-0.87, 0.71, 7.1, 8.4, 9.3], "r²SCAN+rVV10": [-0.95, 0.84, 5.7, 7.2, 8.3], "optB88-vdW": [-0.91, 0.65, 7.7, 8.9, 9.7], "RPBE": [-1.19, 10.3, 11.0, 11.5], "bonds_at_the_saddle": "C–H 1.17 Å", "log10_prefactor": 14.6}, {"step": "C* + O* → CO*", "times": "7", "rev-vdW-DF2": [-0.7, 1.42, -2.4, 0.2, 2.1], "r²SCAN+rVV10": [-0.64, 1.54, -3.7, -0.9, 1.2], "optB88-vdW": [-0.81, 1.34, -1.6, 0.9, 2.7], "RPBE": [-1.04, 1.44, -2.6, 0.1, 2.0], "bonds_at_the_saddle": "C–O 2.00 Å", "log10_prefactor": 12.7}, {"step": "CO* → CO(g)", "times": "26", "rev-vdW-DF2": [2.24, 2.24, -7.5, -3.5, -0.7], "r²SCAN+rVV10": [2.48, 2.48, -10.0, -5.6, -2.5], "optB88-vdW": [2.2, 2.2, -7.1, -3.2, -0.4], "RPBE": [1.87, 1.87, -3.6, -0.3, 2.0], "log10_prefactor": 16.2}, {"step": "2 H* → H2*, with no saddle by assumption", "times": "16", "values": "as above"}, {"step": "H2* → H2(g)", "times": "16", "values": "as above"}]}]}, "competing_reactions": {"fastest_steps_of_each_reactant_and_ligand": {"Ir(cod)(Cp)*": [{"step": "Ir(cod)(Cp)* → Ir(cod)* + (Cp)*", "values": "as above"}, {"step": "Ir(cod)(Cp)* → Ir(cyclo[CCHCHCHCH])(cod)* + H*", "rev-vdW-DF2": [-3.67, 9.2, 9.8, 10.2], "r²SCAN+rVV10": [-4.01, 0.45, 8.6, 9.3, 9.7], "optB88-vdW": [-3.59, 0.27, 10.5, 10.8, 11.1], "RPBE": [-2.67, 0.42, 8.9, 9.5, 9.9], "bonds_at_the_saddle": "C–H 1.36 Å", "log10_prefactor": 13.2}, {"step": "Ir(cod)(Cp)* + H* → Ir(cod)* + CpH*", "note": "Its top isn't a converged saddle, but is held where a learned potential's was.", "rev-vdW-DF2": [-3.24, 8.1, 8.8, 9.3], "r²SCAN+rVV10": [-3.35, 0.42, 8.0, 8.7, 9.3], "optB88-vdW": [-3.31, 8.1, 8.8, 9.3], "RPBE": [-2.68, 0.36, 8.6, 9.2, 9.7], "log10_prefactor": 12.4}, {"step": "Ir(cod)(Cp)* → Ir(cod)Cp(g)", "rev-vdW-DF2": [1.78, 1.78, -1.1, 2.1, 4.4], "r²SCAN+rVV10": [2.21, 2.21, -5.7, -1.6, 1.1], "optB88-vdW": [1.71, 1.71, -0.5, 2.7, 4.8], "RPBE": [0.07, 0.07, 13.0, 13.1, 13.1], "log10_prefactor": 17.7}], "HCOOH*": [{"step": "HCOOH* → HCOO* + H*", "values": "as above"}, {"step": "HCOOH* → HCO* + OH*", "rev-vdW-DF2": [-0.74, 0.23, 9.6, 9.9, 10.2], "r²SCAN+rVV10": [-0.94, 0.19, 9.9, 10.2, 10.5], "optB88-vdW": [-0.69, 0.23, 9.6, 9.9, 10.2], "RPBE": [-0.32, 0.49, 6.7, 7.6, 8.2], "bonds_at_the_saddle": "C–O 1.87 Å", "log10_prefactor": 11.9}, {"step": "HCOOH* → COOH* + H*", "rev-vdW-DF2": [-0.95, 0.38, 8.9, 9.5, 10.0], "r²SCAN+rVV10": [-1.14, 0.36, 9.1, 9.7, 10.1], "optB88-vdW": [-0.88, 0.44, 8.4, 9.0, 9.5], "RPBE": [-0.8, 0.53, 7.3, 8.2, 8.8], "bonds_at_the_saddle": "C–H 1.18 Å", "log10_prefactor": 12.9}, {"step": "HCOOH* → HCOOH(g)", "rev-vdW-DF2": [0.85, 0.85, 7.8, 9.3, 10.3], "r²SCAN+rVV10": [1.06, 1.06, 5.6, 7.4, 8.7], "optB88-vdW": [0.87, 0.87, 7.6, 9.1, 10.1], "RPBE": [0.2, 0.2, 13.0, 13.1, 13.1], "log10_prefactor": 16.7}], "cod*": [{"step": "cod* → cyclo[CH2CH2CHCHCH2CHCHCH]* + H*", "rev-vdW-DF2": [-0.71, 0.35, 9.4, 10.0, 10.4], "r²SCAN+rVV10": [-0.87, 0.33, 9.7, 10.2, 10.6], "optB88-vdW": [-0.64, 0.4, 8.9, 9.6, 10.0], "RPBE": [-0.58, 0.43, 8.6, 9.3, 9.8], "bonds_at_the_saddle": "C–H 1.18 Å", "log10_prefactor": 13.1}, {"step": "cod* → cyclo[CCH2CH2CHCHCH2CH2CH]* + H*", "rev-vdW-DF2": [-0.25, 0.53, 9.2, 9.9, 10.5], "r²SCAN+rVV10": [-0.43, 0.51, 9.4, 10.1, 10.6], "optB88-vdW": [-0.1, 0.6, 8.5, 9.3, 9.9], "RPBE": [-0.06, 0.6, 8.5, 9.4, 10.0], "bonds_at_the_saddle": "C–H 1.51 Å", "log10_prefactor": 14.6}, {"step": "cod* → cod(g)", "rev-vdW-DF2": [2.84, 2.84, -11.4, -6.1, -2.4], "r²SCAN+rVV10": [3.3, 3.3, -16.3, -10.1, -5.8], "optB88-vdW": [2.72, 2.72, -10.1, -5.0, -1.5], "RPBE": [0.82, 0.82, 10.1, 11.7, 12.7], "log10_prefactor": 18.9}], "(Cp)*": [{"step": "(Cp)* → CHCHCHCHCH*", "values": "as above"}, {"step": "(Cp)* → cyclo[CCHCHCHCH]* + H*", "rev-vdW-DF2": [0.57, 1.29, 1.0, 3.2, 4.8], "r²SCAN+rVV10": [0.51, 1.31, 0.8, 3.0, 4.6], "optB88-vdW": [0.6, 1.32, 0.7, 2.9, 4.5], "RPBE": [0.62, 1.33, 0.7, 2.9, 4.5], "bonds_at_the_saddle": "C–H 1.62 Å", "log10_prefactor": 14.6}]}, "the_precursor_alone": {"about": "One dose and purge of the precursor on the clean face at 400 °C, in rev-vdW-DF2's simulation.", "gases_given_off_less_taken_up_per_nm2": {"H2(g)": 8.1, "Ir(cod)Cp(g)": -1.5}, "left_on_each_nm2": {"C*": 1.6, "CCHCHCCCHCHC*": 1.4, "CCHCHC*": 0.97, "CHCCHC*": 0.28, "CCHCHCC*": 0.13}, "one_of_its_routes": "Ir(cod)Cp(g) → Ir(s) + CCHCHCCCHCHC* + CHCCHC* + 11/2 H2(g) + C*", "steps": [{"step": "Ir(cod)Cp(g) → Ir(cod)(Cp)*", "values": "as above"}, {"step": "Ir(cod)(Cp)* → Ir(cod)* + (Cp)*", "values": "as above"}, {"step": "Ir(cod)* → Ir(cyclo[CCH2CH2CHCHCH2CH2CH])* + H*", "values": "as above"}, {"step": "Ir(cyclo[CCH2CH2CHCHCH2CH2CH])* → Ir* + cyclo[CCH2CH2CHCHCH2CH2CH]*", "values": "as above"}, {"step": "cyclo[CCH2CH2CHCHCH2CH2CH]* → cyclo[CCCH2CH2CHCHCH2CH2]* + H*", "values": "as above"}, {"step": "cyclo[CCCH2CH2CHCHCH2CH2]* → cyclo[CCCH2CH2CCHCH2CH2]* + H*", "values": "as above"}, {"step": "cyclo[CCCH2CH2CCHCH2CH2]* → cyclo[CCCH2CH2CCCH2CH2]* + H*", "values": "as above"}, {"step": "cyclo[CCCH2CH2CCCH2CH2]* → cyclo[CCCH2CH2CCCH2CH]* + H*", "values": "as above"}, {"step": "cyclo[CCCH2CH2CCCH2CH]* → cyclo[CCCH2CH2CCCHCH]* + H*", "values": "as above"}, {"step": "cyclo[CCCH2CH2CCCHCH]* → cyclo[CCCH2CHCCCHCH]* + H*", "values": "as above"}, {"step": "cyclo[CCCH2CHCCCHCH]* → CCH2CHCCCHCHC*", "values": "as above"}, {"step": "CCH2CHCCCHCHC* → CCHCHCCCHCHC* + H*", "values": "as above"}, {"step": "(Cp)* → CHCHCHCHCH*", "values": "as above"}, {"step": "CHCHCHCHCH* → CHCHCCHCH* + H*", "values": "as above"}, {"step": "CHCHCCHCH* → CHCHCCHC* + H*", "values": "as above"}, {"step": "CHCHCCHC* → CHCCHC* + CH*", "values": "as above"}, {"step": "CH* → C* + H*", "values": "as above"}, {"step": "2 H* → H2*, with no saddle by assumption", "times": "11/2", "values": "as above"}, {"step": "H2* → H2(g)", "times": "11/2", "values": "as above"}, {"step": "Ir* → Ir(s)", "values": "as above"}]}, "by_thermodynamics": {"about": "Each reactant's most favourable overall reaction by itself or with the film, whatever its rate, among the calculated solids and this network's gases, by rev-vdW-DF2's free energy at 300 °C.", "Ir(cod)Cp": {"reaction": "Ir(cod)Cp(g) → Ir(s) + 35/4 C(s) + 17/4 CH4(g)", "electronic energy, and free energy at 200, 300 and 400 °C with each gas at 1 bar, in eV": {"rev-vdW-DF2": [-5.72, -8.02, -8.45, -8.87], "r²SCAN+rVV10": [-5.9, -8.21, -8.64, -9.05], "optB88-vdW": [-5.9, -8.2, -8.63, -9.05], "RPBE": [-4.98, -7.28, -7.71, -8.12]}, "agreement": "The functionals agree on the sign at 300 °C, where they differ by up to 0.93 eV, or 11% of its mean size."}, "HCOOH": {"reaction": "HCOOH(g) → 3/4 CO2(g) + 1/4 CH4(g) + 1/2 H2O(g)", "electronic energy, and free energy at 200, 300 and 400 °C with each gas at 1 bar, in eV": {"rev-vdW-DF2": [-0.48, -0.78, -0.84, -0.9], "r²SCAN+rVV10": [-0.51, -0.81, -0.87, -0.93], "optB88-vdW": [-0.5, -0.8, -0.86, -0.92], "RPBE": [-0.62, -0.92, -0.98, -1.04]}, "agreement": "The functionals agree on the sign at 300 °C, where they differ by up to 0.14 eV, or 16% of its mean size."}}, "decomposition_in_the_gas": {"method": "Single points in Gaussian bases in our DFT code, on PBE0-D3(BJ) structures, for the single steps that a search with the learned potential OrbMol-v2 found likeliest. Saddles have transition-state theory's rates, and bonds that break without one a ceiling, from rejoining at every collision. The rates are for 10 Pa of the vapour in 100 Pa of N2, and are forward ones alone, so less is lost where the products rejoin. Surfaces, chains and routes of several steps aren't counted, and can be far faster. Against 5 measured rates of silanes' and aluminium alkyls' eliminations at high pressure, the rates were off by a mean factor of 18.1 in ωB97M-V, 19.8 in PBE0-D3(BJ) and 86.0 in r²SCAN-D4. As free-energy barriers, in ωB97M-V, 8 differences between them of over 0.2 eV (0.68 on average) were 29% off, and 100% had the right sign. So ωB97M-V missed our pass mark (tenfold, with differences under 50% off and 85% right in sign). No transition metal's rate was checked, nor the slowing at low pressure. These rates aren't in the simulation.", "Ir(cod)Cp": {"fastest_at_400_°C": "Ir(cod)Cp → Ir(cyclo[CH2CH2CHCHCH2CHCHCH])Cp + H", "doubts": ["A cyclic diene can pass its hydrogens to the metal and on to another ligand, or lose them as H2, in several steps, which the total lacks."], "log10 of a ceiling on the calculated channels' forward rate per second at 200, 300 and 400 °C": {"ωB97M-V": [-25.0, -17.6, -12.3], "PBE0-D3(BJ)": [-23.2, -16.1, -11.0], "r²SCAN-D4": [-22.3, -15.3, -10.4], "ωB97M(2)": [-25.1, -17.7, -12.4]}}, "HCOOH": {"fastest_at_400_°C": "HCOOH → H2O + CO", "log10 of the calculated channels' forward rate per second at 200, 300 and 400 °C": {"ωB97M-V": [-18.4, -13.1, -9.4], "PBE0-D3(BJ)": [-18.0, -12.8, -9.1], "r²SCAN-D4": [-16.7, -11.7, -8.2], "ωB97M(2)": [-18.3, -13.0, -9.3], "CCSD(T)": [-18.4, -13.1, -9.3]}}}}, "simulated_growth": {"about": "Simulated every 25 °C. Growth is the metal's atoms a nm² in the last cycle, and counts from 0.15. It's unlimited, as in chemical vapour deposition, if it's over 30 or if a dose of the precursor by itself still deposits over a quarter as much after 200 to 1,900 s of it, on the shared steps, which lack any traps or routes that this cycle's add. That deposit may then still be changing, by tenfold or more. What one reactant deposits otherwise is named at about that share, and etching is a net loss of the metal. Such rates assume an endless supply of gas. Self-limited growth needn't be saturated, since the cycle may clear the residues that stop a reactant by itself. A window is where growth is self-limited, the metal's share of the deposit is within 9 at.% of the film's, the precursor doesn't go on depositing with its residues, and no foreign solid is named. One is named only if it's favoured at the end of every dose (in unlimited growth, of the precursor's), among the elements and the incomplete set of compounds, nearly all binary, that were calculated. The face also has to hold over one atom a nm² of each of its foreign elements, even if only in whole ligands, so a solid may be favoured within a window too. Of several, the one that gains most for each of its atoms is named, though another may be more stable. Where the cycles swing, and no solid passes that test in all of them, one that passes it in over half of them is named. All four functionals put every checked deposition from a halide, a carbonyl or RuO4 too far uphill, by about half of its enthalpy's mean size, so a lack of growth, or etching, may be false even where they agree.", "doubt": "The precursor's carbon has no sink in the model's main runs, so any that stays shuts the face, and limits the growth by assumption. A lack of deposition by the precursor alone, or a window's upper end, is therefore no sign that it's stable. In the other limit, if its carbon can also become graphite with no barrier, which may be too easy, the precursor alone first goes on depositing at 300 °C in rev-vdW-DF2. Only bare C atoms and chains become graphite, so any other fragments can jam the face, and delay that by over 100 K. At 375 °C in r²SCAN+rVV10; 325 °C in optB88-vdW the cycles don't settle, but swing, and their mean is given. Such swings need the model's uniform layer, and may not be real.", "rev-vdW-DF2": {"outcomes": {"50 to 325 °C": "no growth of Ir, with solid C favoured", "350 to 500 °C": "self-limited growth, with solid C favoured", "525 to 650 °C": "self-limited growth"}, "°C": [100, 150, 200, 250, 300, 350, 400], "Ir in a cycle": [0, 0, 0, 0, 0, 0.83, 0.86], "Ir from the precursor alone, with no sink for its carbon": [0, 0, 0, 0, 0, 0, 0], "Ir from the precursor alone, if its residues can form solids, and its carbon graphite, with no barrier": [0, 0, 0, 0, 1.8, 3.3, 51], "still_changing_in_the_last_cycle": "250 °C", "C left in broken ligands by its first dose": [19, 22, 22, 22, 22, 21, 19], "at_325_°C_where_the_cycles_give_no_growth": {"left_on_each_nm2": {"CCHCHC*": 2.5, "CCHCHCCCHCHC*": 0.9, "CHCCHC*": 0.69}, "most_limiting_step": "The face is still slowly filling with C, of which the doses remove less than they bring."}}, "r²SCAN+rVV10": {"outcomes": {"50 to 350 °C": "no growth of Ir, with solid C favoured", "375 to 600 °C": "self-limited growth, with solid C favoured", "625 to 650 °C": "self-limited growth"}, "°C": [100, 150, 200, 250, 300, 350, 400], "Ir in a cycle": [0, 0, 0, 0, 0, 0, 0.55], "Ir from the precursor alone, with no sink for its carbon": [0, 0, 0, 0, 0, 0, 0], "Ir from the precursor alone, if its residues can form solids, and its carbon graphite, with no barrier": [0, 0, 0, 0, 0.67, 0.011, 3.9], "where_the_layer_swings_from_cycle_to_cycle_so_that_the_last_ones'_mean_is_given": "375 °C", "C left in broken ligands by its first dose": [21, 22, 22, 22, 22, 22, 21], "at_350_°C_where_the_cycles_give_no_growth": {"left_on_each_nm2": {"CCHCHCCCHCHC*": 2.0, "CCHCHC*": 1.6, "CHCCHC*": 0.19}, "most_limiting_step": "H2* → H2(g), in the dose and purge of HCOOH. Its barrier on the bare face is 0.07 eV. Made ten times faster both ways, it raises the growth a few cycles later from 0.00042 to 0.0048, the most of 2 tried that pile up no residue. Over the last 20 of 200 more cycles the mean growth is 0.0046 with that haste, and 0.00041 without."}}, "optB88-vdW": {"outcomes": {"50 to 300 °C": "no growth of Ir, with solid C favoured", "325 to 500 °C": "self-limited growth, with solid C favoured", "525 to 650 °C": "self-limited growth"}, "°C": [100, 150, 200, 250, 300, 350, 400], "Ir in a cycle": [0, 0, 0, 0, 0, 1.4, 1.4], "Ir from the precursor alone, with no sink for its carbon": [0, 0, 0, 0, 0, 0, 0], "Ir from the precursor alone, if its residues can form solids, and its carbon graphite, with no barrier": [0, 0, 0.006, 0, 0.0053, 2.8, 24], "where_the_layer_swings_from_cycle_to_cycle_so_that_the_last_ones'_mean_is_given": "325 °C", "C left in broken ligands by its first dose": [14, 22, 22, 22, 22, 21, 20], "at_300_°C_where_the_cycles_give_no_growth": {"left_on_each_nm2": {"CCHCHCCCHCHC*": 2.2, "CCHCHC*": 1.1, "CHCCHC*": 0.42}, "most_limiting_step": "The face is still slowly filling with C, of which the doses remove less than they bring."}}, "RPBE": {"outcomes": {"50 to 200 °C": "no growth of Ir, with solid C favoured", "225 to 600 °C": "no growth of Ir", "625 to 650 °C": "self-limited growth"}, "°C": [100, 150, 200, 250, 300, 350, 400], "Ir in a cycle": [0, 0, 0.0053, 0.0085, 0.036, 0.048, 0.062], "Ir from the precursor alone, with no sink for its carbon": [0, 0, 0.013, 0, 0, 0, 0], "Ir from the precursor alone, if its residues can form solids, and its carbon graphite, with no barrier": [0, 0, 0.013, 0.009, 0.011, 0.016, 0.022], "C left in broken ligands by its first dose": [0.15, 0.24, 0.33, 0.42, 0.51, 0.63, 0.76], "at_400_°C_where_the_cycles_give_no_growth": {"left_on_each_nm2": {"O*": 0.36}, "most_limiting_step": "Ir(cod)(Cp)* → Ir(cod)* + (Cp)*, in the dose and purge of Ir(cod)Cp. Its barrier on the bare face is 0.19 eV. Made ten times faster both ways, it raises the growth a few cycles later from 0.062 to 0.26, the most of 54 tried that pile up no residue. Over the last 20 of 200 more cycles the mean growth is 0.26 with that haste, and 0.062 without."}}, "rev-vdW-DF2, if every adsorbate crowds every other": {"50 to 650 °C": "no growth of Ir, with solid C favoured"}}, "one_simulated_cycle": {"about": "Cycle 3 of rev-vdW-DF2's simulation at 375 °C, on each nm². Only the largest amounts are given.", "doses": [{"dose": "Ir(cod)Cp", "gases_given_off_less_taken_up": {"H2(g)": 4.5, "Ir(cod)Cp(g)": -0.82, "CO(g)": 0.65}, "left_after_its_purge": {"C*": 3.9, "CCHCHCCCHCHC*": 0.8, "CCHCHC*": 0.54, "CHCCHC*": 0.22, "CCHCHCC*": 0.058}}, {"dose": "HCOOH", "gases_given_off_less_taken_up": {"HCOOH(g)": -76000, "H2(g)": 70000, "CO2(g)": 70000, "CO(g)": 5900, "H2O(g)": 5900}, "left_after_its_purge": {"C*": 3.0, "CO*": 0.65}}]}, "simulated_window_up_to_400_°C": {"rev-vdW-DF2": "none", "r²SCAN+rVV10": "none", "optB88-vdW": "none", "RPBE": "none", "agreement": "No functional has one.", "rev-vdW-DF2, if every adsorbate crowds every other": "none", "rev-vdW-DF2, if the steps whose tops weren't found have no barrier": "none", "self-limited growth, without the window's other conditions": {"rev-vdW-DF2": "350 to 400 °C", "r²SCAN+rVV10": "375 to 400 °C", "optB88-vdW": "325 to 400 °C", "RPBE": "none"}}}